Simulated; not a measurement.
{"formula": "K2Os3NbO12", "space_group": "C2", "property": "effective masses", "method": {"name": "r²SCAN without spin–orbit coupling or phonons, as the bare bands' conductivity masses, averaged over each edge's carriers at 300 K", "program": "The DFT code and BoltzTraP2 26.3.1", "known_error": "Our tests don't cover masses that fail their checks, or that are from a gap under 0.1 eV."}, "notes": ["Carrier masses, by BoltzTraP2 on the DFT code's bands in r²SCAN without spin–orbit coupling, whose gap is 0.05 eV. They are averaged over the carriers in all of a band edge's valleys at 300 K, with one relaxation time. The figures in these notes are only a guide, and aren't given as values.", "The remaining notes are on the crystal's structure and ground state.", "The magnetic orders were compared without spin–orbit coupling, which is strong on Os, and can change which is lowest.", "r²SCAN can choose the wrong magnetic order, or give one to a crystal that really has none."], "caution": "Some of these results are doubtful; see the notes after them.", "structure": {"cell": {"a": 12.341, "b": 7.194, "c": 7.26, "beta": 124.25}, "sites": [["K", "4c", 0.109, 0, 0.3547], ["Os", "2a", 0, 0.4257, 0], ["Os", "4c", 0.2424, 0.1771, 0.9812], ["Nb", "2b", 0, 0.4561, 0.5], ["O", "4c", 0.0674, 0.4193, 0.3127], ["O", "4c", 0.1163, 0.2215, 0.0466], ["O", "4c", 0.1226, 0.2214, 0.6814], ["O", "4c", 0.1241, 0.6085, 0.0543], ["O", "4c", 0.1311, 0.6229, 0.6953], ["O", "4c", 0.1905, 0.9215, 0.9527]], "relaxed_in": "r²SCAN", "starting_structure": "a calculated one from the Alexandria database"}, "values": {"electron_mass_mₑ": null, "hole_mass_mₑ": null}, "ground_state": {"method": "r²SCAN", "program": "dft", "energy_above_hull_meV_per_atom": 39, "magnetic_order": "antiferromagnetic"}, "notes_on_the_results": {"notes": ["Electrons: 2.56 mₑ at 7° from a, 5.14 along b and 9.73 at 7° from the normal to the ab plane, with a harmonic mean of 4.36. Their density-of-states mass, with all bands and valleys, is 6.20 mₑ. At the edge's own wavevector, the next band of its spin lies 0.23 eV higher. Among the states within 0.1 eV of the edge, that vertical distance falls to about 0.01 eV.", "Holes: 0.76 mₑ along b, 7.60 at 7° from the normal to the bc plane and 17.5 at 7° from c, with a harmonic mean of 1.99. Their density-of-states mass, with all bands and valleys, is 4.46 mₑ. At the edge's own wavevector, the next band of its spin lies 0.12 eV lower. Among the states within 0.1 eV of the edge, that vertical distance falls to about 0.02 eV.", "The magnetic cell is twice as large as the crystal's primitive cell. That folds the bands, so the next band can be the same one, brought from another wavevector.", "With a gap under 0.1 eV the masses are unsure, since a slight error in the levels could close it, or change a light mass greatly.", "The remaining notes are on the crystal's structure and ground state.", "The crystal's relaxation began in space group R-3m with 18 atoms in the primitive cell, and didn't keep that symmetry.", "Against the structure on which the magnetic orders were first compared, the lowest one's relaxation shifts atoms by up to 0.52 Å.", "Without a U, the gap in r²SCAN of a compound with moments on an open d shell can be several times too narrow."]}, "run_times": {"this_property": ["r²SCAN single point with band energies, 6 runs (36 atoms, 256 k-points, spin-polarised): from 4.6 min (bands at 1 k-point) to 11 min (bands at 224 k-points) on 16 vCPUs (Intel Xeon), summing to 48 min.", "BoltzTraP2, band interpolation and Boltzmann transport (36 atoms, 16 bands, 477 irreducible k-points): 8 s on 4 vCPUs (AMD EPYC).", "Together these used 13 vCPU-hours."]}}